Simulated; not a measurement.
{"formula": "Ti4SnBiN2", "space_group": "P-6m2", "property": "orbital make-up of the electronic states", "method": {"name": "r²SCAN, with Löwdin's projections of the states", "program": "our DFT code", "known_error": "In our tests on 61 crystals, our DFT code and VASP agreed within 0.05 eV on a centre and 1 point on a share nine times in ten, but another choice of orbitals often changes a share by 10 to 60% of itself, and typically moves a centre by 0.1 eV, or by 0.3 for an early metal's d and 0.7 for a metal's p."}, "notes": ["Our DFT code projects the states on free atoms' orbitals, made orthogonal by Löwdin's method, and our own script averages over energy, so counts and shares are approximate.", "A shell's centre is the mean energy of the middle 80% of its filled states, over all its element's atoms, and its marks are the means around their 10% and 90% points. Its count includes its share of the bonds, so a formally empty shell has one too.", "What a shell has below the lowest energy that is counted, as in the 2s bands of N, O and F, is left out, so its count can be short.", "Energies are from the Fermi level, and states are counted down to −12 eV, or −17 for Sn 5s and Bi 6s. A shell may have gaps between its marks, so its centre is a mean and needn't be a level. Weight in a distant band can pull a mark far out, and the centre too.", "Densities of states are of both spins, and are converged to about 5%, except beside narrow peaks and in dips. Those at the Fermi level are averaged over about 0.1 eV, so beside a steep edge they take in its tail.", "The rest of the states lies in shells that aren't named, such as most elements' outer s, or in no orbital, as between the atoms. Most metals' empty p shells aren't projected on, so their neighbours' counts and shares take in part of that weight.", "These states are calculated without spin–orbit coupling, which would split Bi 6p and Sn 5p."], "structure": {"cell": {"a": 3.239, "c": 13.201}, "sites": [["Ti", "2g", 0, 0, 0.3242], ["Ti", "2h", "1/3", "2/3", 0.1743], ["Sn", "1a", 0, 0, 0], ["Bi", "1d", "1/3", "2/3", 0.5], ["N", "2i", "2/3", "1/3", 0.2504]], "relaxed_in": "r²SCAN", "starting_structure": "a calculated one from the Open Quantum Materials Database"}, "values": {"filled_shells": {"Ti 3d": {"electrons_per_atom": 2.8, "centre_eV": -2.45, "lower_mark_eV": -5.9, "upper_mark_eV": -0.3}, "Sn 5s": {"electrons_per_atom": 1.5, "centre_eV": -7.73, "lower_mark_eV": -10.5, "upper_mark_eV": -3.6}, "Sn 5p": {"electrons_per_atom": 2.9, "centre_eV": -3.38, "lower_mark_eV": -7.8, "upper_mark_eV": -1.3}, "Bi 6s": {"electrons_per_atom": 1.7, "centre_eV": -11.9, "lower_mark_eV": -14.1, "upper_mark_eV": -6.9}, "Bi 6p": {"electrons_per_atom": 3.3, "centre_eV": -3.83, "lower_mark_eV": -6.3, "upper_mark_eV": -1.1}, "N 2p": {"electrons_per_atom": 4.1, "centre_eV": -5.5, "lower_mark_eV": -6.5, "upper_mark_eV": -4.4}}, "states_at_the_fermi_level_per_eV_per_atom": 0.6, "mean_states_per_eV_per_atom_in_ranges_from_the_fermi_level": {"−1.5 to 0 eV": 0.47, "−0.3 to 0 eV": 0.68, "0 to 0.3 eV": 0.52, "0 to 1.5 eV": 0.76}, "shares_at_the_fermi_level_percent": {"Ti 3d": 80, "Bi 6p": 8, "Sn 5p": 5, "N 2p": 3, "Sn 5s": 1, "the rest": 3}, "states_at_the_fermi_level_per_eV_per_atom_of_its_element": {"Ti 3d": 0.96, "Sn 5s": 0.032, "Sn 5p": 0.26, "Bi 6s": 0.017, "Bi 6p": 0.38, "N 2p": 0.062}}, "ground_state": {"method": "r²SCAN", "program": "our DFT code", "energy_above_hull_meV_per_atom": 110, "magnetic_order": "none"}, "notes_on_the_results": {"notes": ["Within 1.5 eV of the Fermi level the density of states, per eV and atom and averaged over about 0.1 eV, is highest (1.08) at +1.35 eV. Within 1.5 eV of the Fermi level it is lowest (0.28) at −1.20 eV."]}, "run_times": {"this_property": ["Our DFT code, r²SCAN single point with density of states (8 atoms, 507 k-points, 2,645-point k-mesh for the density of states): 71 s on 4 vCPUs (Intel Xeon)."]}}